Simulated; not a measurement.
{"formula": "Zr6PtO", "space_group": "P-1", "property": "Bader charges", "method": {"name": "r²SCAN, with Bader's analysis of the density", "program": "our DFT code", "known_error": "In our tests on over 100 crystals, our DFT code's and VASP's mean charges of an element differed by 0.01 e in the median, and by about 0.3 e at most, in perchlorates, where our DFT code's match a calculation with all the electrons."}, "notes": ["Sites are numbered by element in the order of the structure's list, and are given only where an element's atoms differ by 0.05 e or more.", "A Bader charge is not an oxidation state: in a salt it's usually smaller, and in an alloy it also counts how the atoms share the space.", "Our own script averages the atoms' charges, and gives any maximum of the density on a bond between two like atoms of a non-metal or metalloid to those atoms.", "Electrons between the atoms, as in an electride, count as an atom's unless the density has a maximum there.", "The values leave out spin–orbit coupling."], "values": {"mean_charges_e": {"Zr": 0.68, "Pt": -2.56, "O": -1.49}, "charges_of_unlike_sites_e": {"Zr1": 0.38, "Zr2": 0.68, "Zr3": 0.96}, "mean_basin_volumes_Å3": {"Zr": 19.0, "Pt": 30.7, "O": 10.3}}, "structure": {"cell": {"a": 5.097, "b": 5.7, "c": 5.877, "alpha": 98.42, "beta": 113.19, "gamma": 89.99}, "sites": [["Zr", "2i", 0.0968, 0.6238, 0.2495], ["Zr", "2i", 0.2735, 0.17, 0.5275], ["Zr", "2i", 0.4299, 0.7121, 0.8481], ["Pt", "1a", 0, 0, 0], ["O", "1h", 0.5, 0.5, 0.5]], "relaxed_in": "r²SCAN", "starting_structure": "a calculated one from the Alexandria database"}, "ground_state": {"method": "r²SCAN", "program": "our DFT code", "energy_above_hull_meV_per_atom": 107, "magnetic_order": "none"}, "run_times": {"this_property": ["Our DFT code, r²SCAN single point with Bader charges (8 atoms, 640 k-points): 38 s on 16 vCPUs (Intel Xeon)."]}}